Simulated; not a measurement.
{"formula": "C22H24N2NiO8", "space_group": "P-1", "property": "refractive index and optical absorption", "method": {"name": "r²SCAN+rVV10 by independent particles, moved to HSE06's gap, without excitons, local fields, phonons or spin–orbit coupling", "program": "dft", "known_error": "We have no test on magnets, and in our tests on 54 other crystals with direct gaps over 1.2 eV, it missed the refractive index measured below the gap by 3% on average."}, "notes": ["In a magnet one shift for all transitions is crude, and those within an ion's own shell, which colour many such crystals, are missing. Local fields would lower the index and the absorption most for light polarised perpendicular to its chains.", "The onsets share the error of HSE06's gap. In our tests on 44 magnetic insulators of 3d metals, HSE06 missed the measured gap, mostly an edge of absorption, by 0.7 eV on average, and was usually too wide.", "Coordinates of k are in the reciprocal axes of the conventional cell.", "The remaining notes are on the crystal's structure and ground state.", "Without a U, the gap in r²SCAN+rVV10 of a compound with moments on an open d shell can be several times too narrow.", "r²SCAN+rVV10 can choose the wrong magnetic order, or give one to a crystal that really has none."], "caution": "The crystal's structure or ground state is in some doubt; see the notes after the results.", "values": {"refractive_index_at_long_wavelengths": 1.85, "electronic_permittivity": 3.49, "refractive_index_at_589_nm": 1.94, "refractive_index_at_589_nm_by_polarisation": {"at 25° from b": 1.6, "at 33° from a": 1.87, "at 43° from c": 2.35}, "birefringence_at_long_wavelengths": 0.586, "birefringence_at_589_nm": 0.751, "abbe_number": 11, "onset_of_direct_absorption_at_1_per_μm_eV": 3.15, "onset_above_band_gap_eV": 0.12, "onset_of_direct_absorption_at_10_per_μm_eV": 3.54, "direct_absorption_at_589_nm_per_μm": 0, "efficiency_of_an_ideal_solar_cell_0.5_μm_thick_by_direct_absorption_percent": 2.7}, "structure": {"cell": {"a": 7.01, "b": 7.121, "c": 10.235, "alpha": 97.37, "beta": 101.53, "gamma": 97.97}, "sites": [["N", "2i", 0.1769, 0.0419, 0.1943], ["H", "2i", 0.0486, 0.092, 0.731], ["H", "2i", 0.0477, 0.5585, 0.749], ["H", "2i", 0.077, 0.6694, 0.0644], ["H", "2i", 0.1234, 0.384, 0.0519], ["H", "2i", 0.1612, 0.8768, 0.4845], ["H", "2i", 0.2545, 0.381, 0.3919], ["H", "2i", 0.2591, 0.3954, 0.8431], ["H", "2i", 0.3053, 0.8666, 0.9546], ["H", "2i", 0.3358, 0.0803, 0.9285], ["H", "2i", 0.3448, 0.8447, 0.6531], ["H", "2i", 0.4221, 0.1829, 0.1424], ["H", "2i", 0.4777, 0.4104, 0.6123], ["Ni", "1a", 0, 0, 0], ["C", "2i", 0.0275, 0.5309, 0.6401], ["C", "2i", 0.1085, 0.9619, 0.2913], ["C", "2i", 0.1433, 0.4337, 0.4398], ["C", "2i", 0.1743, 0.4623, 0.5813], ["C", "2i", 0.2287, 0.9452, 0.4125], ["C", "2i", 0.3557, 0.4228, 0.6622], ["C", "2i", 0.3701, 0.1128, 0.2196], ["C", "2i", 0.3803, 0.3971, 0.7916], ["C", "2i", 0.4322, 0.0108, 0.4373], ["C", "2i", 0.4356, 0.6449, 0.1274], ["C", "2i", 0.5009, 0.0986, 0.3371], ["O", "2i", 0.0434, 0.2837, 0.9794], ["O", "2i", 0.2352, 0.9634, 0.9126], ["O", "2i", 0.2705, 0.5884, 0.1539], ["O", "2i", 0.4577, 0.7387, 0.0324]], "relaxed_in": "r²SCAN+rVV10", "starting_structure": "a measured one from the Crystallography Open Database"}, "ground_state": {"method": "r²SCAN+rVV10", "program": "dft", "energy_above_hull_meV_per_atom": 151, "magnetic_order": "ferromagnetic", "kind_of_order_is_decided_in_this_method": false}, "notes_on_the_results": {"notes": ["Every transition is moved up by 0.94 eV, which makes the least direct gap 3.08 eV, as in HSE06. The band gap in HSE06 is 3.03 eV, and without phonons nothing is absorbed between the two.", "The transition across r²SCAN+rVV10's least direct gap, at the zone-boundary point k = (−0.5, 0.5, 0.5), is weak: its Kane energy 2|p|²/m is 0.07 eV, as a mean over polarisations. The first transition at that point whose mean Kane energy is 1 eV or more lies 0.51 eV higher.", "Some polarisation reaches 1 per μm at 3.09 eV, and at 3.54 eV all of them do, a spread of 0.45 eV. The first polarisation lies at 29° from c and the last at 48° from b, 75° apart. In between, the strongest absorption falls back to 0.44 per μm, at 3.28 eV.", "Up to 10 eV, the mean ε₂, smoothed, has 5 peaks, of which the lowest in energy and the most prominent are 5.4 at 3.7 eV, 2.9 at 5.0 eV, 2.7 at 6.4 eV and 1.4 at 8.1 eV.", "The mean indices, the absorption, its onsets and the efficiency are from n and k averaged over the three principal polarisations, whose permittivities are the eigenvalues of the complex tensor. The electronic permittivity is the mean of those eigenvalues in the static limit, and so needn't be the mean index squared.", "Sunlight (AM1.5G) offers 1.7 mA/cm² above the band gap of 3.03 eV, of which a film 500 nm thick on a mirror, with no reflection at its front, absorbs 1.1 by direct transitions. With only the radiative loss of a perfect absorber with that gap, a film's efficiency would be 2.7%.", "The remaining notes are on the crystal's structure and ground state.", "Its volume ends 6% smaller than in the measured structure from which it began. The calculation leaves out thermal and zero-point expansion.", "The magnetic order is undecided, since the lowest states are too close to rank with confidence. The spins lie 7.0 Å or more apart and hardly couple, so they would be paramagnetic at all but the lowest temperatures."]}, "run_times": {"this_property": ["HSE06 single point with band energies (57 atoms, 18 k-points, bands at 6 k-points, spin-polarised): 80 s on 16 vCPUs (AMD EPYC).", "r²SCAN+rVV10 single point with independent-particle optics, 2 runs (57 atoms, 96 k-points, spin-polarised): 2.3 min (1 k-point for the optics, 77 empty bands) and 43 min (132 empty bands) on 16 vCPUs (AMD EPYC).", "Together these used 12 vCPU-hours."]}}